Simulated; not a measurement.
{"formula": "S4I2O15", "space_group": "P1", "property": "Bader charges", "method": {"name": "r²SCAN+rVV10, with Bader's analysis of the density", "program": "our DFT code", "known_error": "In our tests on over 100 crystals, our DFT code's and VASP's mean charges of an element differed by 0.01 e in the median, and by about 0.3 e at most, in perchlorates, where our DFT code's match a calculation with all the electrons."}, "notes": ["Sites are numbered by element in the order of the structure's list, and are given only where an element's atoms differ by 0.05 e or more.", "A Bader charge is not an oxidation state: in a salt it's usually smaller, and in an alloy it also counts how the atoms share the space.", "Our own script averages the atoms' charges, and gives any maximum of the density on a bond between two like atoms of a non-metal or metalloid to those atoms.", "The values leave out spin–orbit coupling.", "The remaining notes are on the crystal's structure and ground state.", "The gap in r²SCAN+rVV10 is typically 20 to 30% too narrow, by our tests."], "structure": {"cell": {"a": 5.309, "b": 6.693, "c": 8.983, "alpha": 96.04, "beta": 94.38, "gamma": 109.51}, "sites": [["S", "1a", 0, 0, 0], ["S", "1a", 0.162, 0.5359, 0.6264], ["S", "1a", 0.5729, 0.0429, 0.402], ["S", "1a", 0.815, 0.558, 0.046], ["I", "1a", 0.2999, 0.0287, 0.7165], ["I", "1a", 0.4944, 0.5532, 0.3293], ["O", "1a", 0.0551, 0.0684, 0.1579], ["O", "1a", 0.0734, 0.5507, 0.0235], ["O", "1a", 0.1487, 0.5391, 0.4578], ["O", "1a", 0.2467, 0.9646, 0.9402], ["O", "1a", 0.2985, 0.3954, 0.6731], ["O", "1a", 0.3236, 0.0275, 0.4791], ["O", "1a", 0.3864, 0.7648, 0.696], ["O", "1a", 0.4686, 0.8293, 0.2814], ["O", "1a", 0.5711, 0.3879, -0.0082], ["O", "1a", 0.6168, 0.2099, 0.3071], ["O", "1a", 0.7731, 0.7573, 0.9732], ["O", "1a", 0.7922, 0.0402, 0.5029], ["O", "1a", 0.8282, 0.6293, 0.2189], ["O", "1a", 0.8826, 0.1057, 0.9005], ["O", "1a", 0.9072, 0.5212, 0.674]], "relaxed_in": "r²SCAN+rVV10", "starting_structure": "a calculated one from the Materials Project"}, "values": {"mean_charges_e": {"S": 3.95, "I": 1.78, "O": -1.29}, "charges_of_unlike_sites_e": {"O1": -1.34, "O2": -1.33, "O3": -1.29, "O4": -1.24, "O5": -1.36, "O6": -1.28, "O7": -1.14, "O8": -1.14, "O9": -1.35, "O10": -1.33, "O11": -1.27, "O12": -1.37, "O13": -1.21, "O14": -1.36, "O15": -1.35}, "mean_basin_volumes_Å3": {"S": 3.9, "I": 23.7, "O": 15.6}}, "ground_state": {"method": "r²SCAN+rVV10", "program": "our DFT code", "energy_above_hull_meV_per_atom": 0, "magnetic_order": "none"}, "run_times": {"this_property": ["Our DFT code, r²SCAN+rVV10 single point with Bader charges (21 atoms, 140 k-points): 34 s on 16 vCPUs (AMD EPYC)."]}}